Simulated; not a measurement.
{"formula": "Ce2Pa2O7", "space_group": "Fd-3m", "property": "band gap", "method": {"name": "HSE06, without phonons or spin–orbit coupling", "program": "dft", "known_error": "We have no test on such magnets, and in our tests on 44 magnetic insulators of 3d metals HSE06 missed the measured gap by 0.7 eV on average."}, "notes": ["Spin–orbit coupling, which is left out, may narrow this gap, as it does those of UO₃'s forms by 0.4 to 1.0 eV (Wei et al., 2025).", "Without it, HSE06's gaps for four of those are 0.3 to 1.3 eV wider than the measured ones.", "HSE06 with spin–orbit coupling isn't set up here for magnets.", "The remaining notes are on the crystal's structure and ground state.", "Few compounds of Pa have been made, so a missing competing phase is likelier than usual.", "r²SCAN leaves the 4f electron of trivalent Ce at the Fermi level, which can make an insulator a metal. A partly filled 4f shell has several states in r²SCAN, and a calculation can end in one that is up to 0.1 eV per atom above the lowest.", "The ground state's two gaps alone don't show whether spin–orbit coupling has inverted the bands.", "r²SCAN can choose the wrong magnetic order, or give one to a crystal that really has none."], "structure": {"origin_choice": 2, "cell": {"a": 11.035}, "sites": [["Ce", "16c", 0, 0, 0], ["Pa", "16d", 0.5, 0.5, 0.5], ["O", "8a", 0.125, 0.125, 0.125], ["O", "48f", 0.3976, 0.125, 0.125]], "relaxed_in": "r²SCAN", "starting_structure": "a calculated one from the Alexandria database"}, "values": {"band_gap_eV": 0.9, "gap_type": "indirect, but nearly direct", "valence_top_at": "Γ", "conduction_bottom_at": "L", "least_direct_gap_eV": 0.91, "least_direct_gap_at": "Γ", "band_gap_with_spin_orbit_eV": null}, "ground_state": {"method": "r²SCAN", "program": "dft", "energy_above_hull_meV_per_atom": 3, "band_gap_eV": 0.36, "band_gap_with_spin_orbit_eV": 0.24, "magnetic_order": "antiferromagnetic"}, "run_times": {"this_property": ["HSE06 single point with band energies, 3 runs (22 atoms, 3×3×3 k-mesh, spin-polarised): from 11 min (bands at 1 k-point) to 19 min (bands at 6 k-points) on 16 vCPUs (Intel Xeon), summing to 44 min.", "PBEsol+U single point, 2 runs (22 atoms, 2×2×2 k-mesh, spin-polarised): 55 s to 6.0 min each on 4 vCPUs (Intel Xeon).", "PBEsol+U search for the lowest filling of the orbitals (22 atoms, 2×2×2 k-mesh, spin-polarised, light settings): 18 min on 16 vCPUs (Intel Xeon).", "Together these used 17 vCPU-hours."]}}